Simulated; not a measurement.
{"formula": "Y2Mg5", "space_group": "Ibam", "property": "relaxed structure and formation energy", "method": {"name": "r²SCAN", "program": "dft", "known_error": "On alloys and other crystals with few anions or none in our tests, it missed measured formation enthalpies by 0.05 eV per atom and volumes by 1.5% on average. Its competing phases and elements may have used any of our builds. Put on one zero, their energies agreed within 0.13 meV per atom in nine of ten, but about one magnetic run in fifty ended in another state."}, "notes": ["A learned potential took the relaxation's first steps, and DFT finished it. No distortion of lower symmetry was looked for, except any that an order of spins or orbitals brings, so the crystal may be unstable against one.", "The hull is built from a list of measured and predicted phases of these elements, in the same method. Most of those were relaxed by a learned potential and then loosely by DFT, which in a few left the potential's cell as it was.", "In our tests the cohesive energies of 22 transition metals missed by 0.4 eV per atom on average, and a compound carries its elements' errors in proportion.", "The states at the Fermi level are averaged over about 0.1 eV.", "A label such as Mg1 counts that element's sites, in the structure's order.", "The formation energy is relative to hcp Y (ferromagnetic in r²SCAN, unlike the real metal; the moments lower that metal by about 40 meV per Y atom) and hcp Mg.", "Our list of phases has no other structure of this formula, so none was compared."], "values": {"formation_energy_eV_per_atom": -0.016, "energy_above_hull_meV_per_atom": 86, "cohesive_energy_eV_per_atom": 2.41, "band_gap_eV": 0.0, "states_at_fermi_level_per_eV_per_atom": 0.85, "unenhanced_sommerfeld_coefficient_mJ_per_K2_per_mol_of_atoms": 2.01, "density_g_per_cm3": 2.71, "volume_Å3_per_atom": 26.21, "magnetic_order": "none", "dimensions_of_bonding": 3, "is_polar": false, "nearest_neighbours_Å": {"Mg–Mg": 2.97, "Y–Mg": 3.28}, "neighbours": {"Y": "11 Mg at 3.28 to 3.76 Å and 3 Y (1 at 3.60 and 2 at 3.97 Å)", "Mg1": "8 Mg (2 at 2.99, 2 at 3.16 and 4 at 3.46 Å) and 4 Y at 3.52 Å [distorted cuboctahedron]", "Mg2": "7 Mg at 2.97 to 3.16 Å and 4 Y (2 at 3.37 and 2 at 3.76 Å)", "Mg3": "6 Mg (2 at 2.97, 2 at 3.09 and 2 at 3.46 Å) and 5 Y at 3.28 to 3.75 Å"}, "lowest_mixture_of_other_formulas": [{"formula": "YMg3", "space_group": "Fm-3m", "share_of_atoms": 0.571, "formation_energy_eV_per_atom": -0.097, "structure_is_from": "the Materials Project"}, {"formula": "YMg2", "space_group": "P6_3/mmc", "share_of_atoms": 0.429, "formation_energy_eV_per_atom": -0.108, "structure_is_from": "the Materials Project"}], "energy_above_that_mixture_meV_per_atom": 86}, "structure": {"cell": {"a": 8.494, "b": 13.69, "c": 6.311}, "sites": [["Y", "8j", 0.1581, 0.4122, 0], ["Mg", "4a", 0, 0, 0.25], ["Mg", "8g", 0, 0.2183, 0.25], ["Mg", "8j", 0.2269, 0.6478, 0]], "relaxed_in": "r²SCAN", "before_relaxation": {"source": "a calculated one from the Alexandria database", "space_group": "Ibam", "cell": {"a": 8.438, "b": 13.783, "c": 6.325}, "sites": [["Y", "8j", 0.1574, 0.4129, 0], ["Mg", "4a", 0, 0, 0.25], ["Mg", "8g", 0, 0.2207, 0.25], ["Mg", "8j", 0.2283, 0.6454, 0]]}}, "notes_on_the_results": {"notes": ["No lower state came from starting with parallel or opposed spins."]}, "run_times": {"relaxation_and_ground_state": ["The learned potential PET-MAD, first guess at the structure, which DFT may not use (14 atoms): 15 s on 4 vCPUs (Intel Xeon).", "r²SCAN single point, 2 runs (14 atoms): 19 s (120 k-points, light settings) and 40 s (32 k-points, spin-polarised) on 4 vCPUs (Intel Xeon).", "r²SCAN single point, 13 runs: from 8 s to 35 s (both of those: 14 atoms, 120 k-points, spin-polarised, light settings) on 16 vCPUs, summing to 4.2 min.", "r²SCAN relaxation (14 atoms, 120 k-points, 6 steps): 10 s on 16 vCPUs (AMD EPYC).", "r²SCAN single point with band energies (14 atoms, 135 k-points, bands at 136 k-points): 22 s on 16 vCPUs (Intel Xeon).", "Together these used 80 vCPU-minutes."]}}